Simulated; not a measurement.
{"formula": "Ca3SnCl2", "space_group": "Immm", "property": "relaxed structure and formation energy", "method": {"name": "r²SCAN+rVV10", "program": "dft"}, "notes": ["The values with spin–orbit coupling rest on a further run, with no atom moved. All the others leave it out.", "The hull is built from a list of measured and predicted phases of these elements, in the same method. Most of those were relaxed by a learned potential and then loosely by DFT, which in a few left the potential's cell as it was.", "A label such as Ca1 counts that element's sites, in the structure's order.", "The formation energy is relative to fcc Ca, grey Sn and Cl₂ molecules.", "Our list of phases has no other structure of this formula, so none was compared."], "caution": "Some of these results are doubtful; see the notes after them.", "structure": {"cell": {"a": 4.415, "b": 5.959, "c": 12.921}, "sites": [["Ca", "2a", 0, 0, 0], ["Ca", "4i", 0, 0, 0.3405], ["Sn", "2d", 0.5, 0, 0.5], ["Cl", "4j", 0.5, 0, 0.1782]], "relaxed_in": "r²SCAN+rVV10", "before_relaxation": {"source": "a guess, made by putting other elements into a known structure and scaling its cell", "space_group": "Immm", "cell": {"a": 4.359, "b": 5.867, "c": 13.567}, "sites": [["Ca", "2a", 0, 0, 0], ["Ca", "4i", 0, 0, 0.3637], ["Sn", "2d", 0.5, 0, 0.5], ["Cl", "4j", 0.5, 0, 0.1773]]}}, "values": {"formation_energy_eV_per_atom": -1.652, "energy_above_hull_meV_per_atom": 142, "cohesive_energy_eV_per_atom": 3.77, "band_gap_eV": 0.0, "states_at_fermi_level_per_eV_per_atom": 0.05, "unenhanced_sommerfeld_coefficient_mJ_per_K2_per_mol_of_atoms": 0.12, "density_g_per_cm3": 3.03, "volume_Å3_per_atom": 28.33, "magnetic_order": "none", "formation_energy_with_spin_orbit_eV_per_atom": -1.653, "band_gap_with_spin_orbit_eV": 0.0, "states_at_fermi_level_with_spin_orbit_per_eV_per_atom": 0.05, "dimensions_of_bonding": 3, "is_polar": false, "nearest_neighbours_Å": {"Ca–Sn": 2.98, "Ca–Cl": 2.99}, "neighbours": {"Ca1": "2 Sn at 2.98 Å and 4 Cl at 3.19 Å", "Ca2": "4 Cl (2 at 2.99 and 2 at 3.05 Å) and 2 Sn at 3.02 Å [CaCl₄, all to one side, with angles of 87, 93 and 171°]", "Sn": "6 Ca (2 at 2.98 and 4 at 3.02 Å) [octahedron, angles 86 to 94°]", "Cl": "6 Ca (2 at 2.99, 2 at 3.05 and 2 at 3.19 Å) [ClCa₆ octahedron, angles 87 to 93°]"}, "lowest_mixture_of_other_formulas": [{"formula": "Ca2Sn", "space_group": "Pnma", "share_of_atoms": 0.5, "formation_energy_eV_per_atom": -0.78, "structure_is_from": "the Materials Project"}, {"formula": "CaCl2", "space_group": "Pbca", "share_of_atoms": 0.5, "formation_energy_eV_per_atom": -2.808, "structure_is_by_analogy": true}], "energy_above_that_mixture_meV_per_atom": 142}, "notes_on_the_results": {"notes": ["DFT reaches this structure both by itself and after a learned potential has taken the relaxation's first steps. No distortion of lower symmetry was looked for, except any that an order of spins or orbitals brings, so the crystal may be unstable against one.", "The states at the Fermi level are averaged over about 0.1 eV. Its bands overlap so little that this average may be what gives it most of them, so they and the Sommerfeld coefficient are only rough.", "Through its 4 Cl, Ca1 shares edges with 4 Ca, and corners with 12 Ca (Ca–Cl–Ca 87 to 177°). Through its 4 Cl, Ca2 shares edges with 5 Ca, and corners with 10 Ca (Ca–Cl–Ca 87 to 177°). That count leaves out Sn.", "The CaCl₂ in the mixture lies 10 meV per atom below a measured form, which is in space group Pnnm (COD 1011280).", "No moments survive from a start with parallel spins.", "It has no gap, as the valence and conduction bands overlap, by at least 0.09 eV.", "With spin–orbit coupling it has no gap, as the valence and conduction bands overlap by at least 0.09 eV. Without it there is none, as they overlap by at least 0.09 eV. The two overlaps come from different k-points, so a change in them needn't all be the coupling's.", "Its bands, in r²SCAN+rVV10, touch or overlap only slightly, and that functional can close a real gap."], "on_the_method": {"known_error": "On compounds with a large volume per atom in our tests, it missed measured formation enthalpies by 0.06 eV per atom and volumes by 1.7% on average. Its competing phases and elements may have used any of our builds. Put on one zero, their energies agreed within 0.13 meV per atom in nine of ten, but about one magnetic run in fifty ended in another state."}}, "run_times": {"relaxation_and_ground_state": ["The learned potential PET-MAD, first guess at the structure, which DFT may not use (6 atoms): 13 s on 4 vCPUs (AMD EPYC).", "r²SCAN+rVV10 single point, 5 runs (6 atoms): from 9 s (48 k-points, spin-polarised) to 23 s (540 k-points) on 4 vCPUs (Intel Xeon), summing to 69 s.", "r²SCAN+rVV10 relaxation (6 atoms, 240 k-points, 6 steps): 9 s on 16 vCPUs (Intel Xeon).", "r²SCAN+rVV10 relaxation, 2 runs (6 atoms): 9 s (96 k-points, 2 steps) and 14 s (48 k-points, 6 steps) on 4 vCPUs (Intel Xeon).", "r²SCAN+rVV10 single point with band energies, 2 runs (6 atoms, 243 k-points): 11 s (bands at 220 k-points) and 12 s (bands at 711 k-points) on 16 vCPUs (Intel Xeon).", "r²SCAN+rVV10 single point with band energies (6 atoms, 243 k-points, bands at 8 k-points): 11 s on 4 vCPUs (Intel Xeon).", "r²SCAN+rVV10 single point with density of states (6 atoms, 135 k-points, 1,080-point k-mesh for the density of states): 11 s on 16 vCPUs (Intel Xeon).", "r²SCAN+rVV10+SOC single point with density of states (6 atoms, 135 k-points, 1,080-point k-mesh for the density of states): 30 s on 16 vCPUs (Intel Xeon).", "r²SCAN+rVV10+SOC single point with band energies (6 atoms, 135 k-points, bands at 10 k-points): 10 s on 16 vCPUs (Intel Xeon).", "Together these used 30 vCPU-minutes."]}}